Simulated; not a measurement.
{"formula": "KNaNbBr6", "space_group": "P-31c", "property": "refractive index and optical absorption", "method": {"name": "r²SCAN+rVV10 by independent particles, moved to HSE06's gap, without excitons, local fields, phonons or spin–orbit coupling", "program": "dft", "known_error": "We have no test on magnets, and in our tests on 54 other crystals with direct gaps over 1.2 eV, it missed the refractive index measured below the gap by 3% on average."}, "notes": ["The onsets share the error of HSE06's gap. In our one test on a magnet of a 4d or 5d metal HSE06's gap was about 2 eV wider than the measured one, and in 44 magnetic insulators of 3d metals it missed by 0.7 eV on average.", "The remaining notes are on the crystal's structure and ground state.", "Without a U, the gap in r²SCAN+rVV10 of a compound with moments on an open d shell can be several times too narrow.", "r²SCAN+rVV10 can choose the wrong magnetic order, or give one to a crystal that really has none."], "caution": "Some of these results are doubtful; see the notes after them.", "structure": {"cell": {"a": 7.221, "c": 13.185}, "sites": [["K", "2b", 0, 0, 0], ["Na", "2c", "1/3", "2/3", 0.25], ["Nb", "2d", "2/3", "1/3", 0.25], ["Br", "12i", 0.0347, 0.3856, 0.6353]], "relaxed_in": "r²SCAN+rVV10", "starting_structure": "a calculated one from the Alexandria database"}, "values": {"refractive_index_at_long_wavelengths": 1.91, "electronic_permittivity": 3.65, "refractive_index_at_589_nm": 1.88, "refractive_index_at_589_nm_by_polarisation": {"across c": 1.87, "along c": 1.9}, "birefringence_at_long_wavelengths": 0.043, "birefringence_at_589_nm": 0.094, "abbe_number": null, "onset_of_direct_absorption_at_1_per_μm_eV": 1.59, "onset_above_band_gap_eV": 0.19, "onset_of_direct_absorption_at_10_per_μm_eV": 3.53, "direct_absorption_at_589_nm_per_μm": 0, "efficiency_of_an_ideal_solar_cell_0.5_μm_thick_by_direct_absorption_percent": 10.4}, "ground_state": {"method": "r²SCAN+rVV10", "program": "dft", "energy_above_hull_meV_per_atom": 52, "magnetic_order": "ferromagnetic", "kind_of_order_is_decided_in_this_method": false}, "notes_on_the_results": {"notes": ["Every transition is moved up by 1.08 eV, which makes the least direct gap 1.46 eV, as in HSE06. The band gap in HSE06 is 1.41 eV, and without phonons nothing is absorbed between the two.", "The transition across r²SCAN+rVV10's least direct gap, at M, is forbidden or nearly so: its Kane energy 2|p|²/m is under 0.01 eV. The first transition at that point whose mean Kane energy is 1 eV or more lies 2.53 eV higher.", "The polarisations' onsets lie close together: their spread, from where one reaches 1 per μm to where all do, is 0.02 eV.", "Up to 8 eV, the mean ε₂, smoothed by 0.1 eV, has 5 peaks, of which the lowest in energy and the most prominent are 1.2 at 1.7 eV, 3.4 at 4.3 eV, 3.7 at 6.5 eV and 4.9 at 7.7 eV.", "The mean index rises by 0.3063 from 656 to 486 nm, for an Abbe number of 2.9, which doesn't count, since the crystal absorbs at or near those wavelengths.", "Sunlight (AM1.5G) offers 32.7 mA/cm² above the band gap of 1.41 eV, of which a film 500 nm thick on a mirror, with no reflection at its front, absorbs 10.5 by direct transitions. With only the radiative loss of a perfect absorber with that gap, a film's efficiency would be 10.4%. That is as uncertain as the absorption near the edge.", "The shift exceeds the gap that it corrects, so the strength of the absorption near the edge is uncertain. Where that absorption is strong, the index is uncertain too, even at long wavelengths. In a magnet one shift for all transitions is crude, and those within an ion's own shell, which colour many such crystals, are missing. Its magnetic order, with its orbitals, has less symmetry than the given structure, and so adds to any difference between polarisations. Domains, or warmth, would average that part out.", "The order of its spins splits polarisations that the given structure makes alike, so the spread of the onsets is unsure, and the birefringence may owe something to that order.", "The remaining notes are on the crystal's structure and ground state.", "The magnetic order is undecided, since the lowest states are too close to rank with confidence.", "A distortion to a lower symmetry strains the crystal by up to 0.4% and shifts atoms by up to 0.03 Å, which is averaged out in the structure that is given."]}, "run_times": {"this_property": ["HSE06 single point with band energies (18 atoms, 18 k-points, bands at 4 k-points, spin-polarised): 52 s on 32 vCPUs (Intel Xeon).", "r²SCAN+rVV10 single point with independent-particle optics (18 atoms, 60 k-points, 30-point k-mesh for the optics, 187 bands, k·p interpolation between the k-points, spin-polarised): 66 s on 16 vCPUs (Intel Xeon).", "r²SCAN+rVV10 single point with independent-particle optics (18 atoms, 60 k-points, 1 k-point for the optics, 34 empty bands, spin-polarised): 66 s on 16 vCPUs (Intel Xeon).", "Together these used 63 vCPU-minutes."]}}